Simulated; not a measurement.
{"material": "amorphous Hf₃₁Al₂₈Ta₂₁Si₂₀ oxide", "family": "amorphous high-κ oxides", "design": {"base": "Hf", "second": "Si", "second_percent": 20, "third": "Al", "third_percent": 28, "fourth": "Ta", "fourth_percent": 21, "nitrogen": 0}, "nominal_atomic_percent": {"Al": 9.44, "Hf": 10.46, "O": 66.27, "Si": 6.75, "Ta": 7.08}, "method": "One cell of this glass, which learned potentials quenched from the melt and DFT then relaxed. One cell's values scatter about the glass's. Springs kept the hot anions from pairing. So fast a quench leaves more disorder than a real glass has, and the composition may really crystallise or unmix. VASP then calculated the cells in r²SCAN+rVV10 at one k-point, without spin. A cell counts as relaxed if no force is over 0.15 eV/Å. A learned potential proposes how the ions follow a strain or a field, and directions in which it slides are pinned. That can leave one cell's modulus a fifth too high. The moduli are Voigt's averages, an upper bound. Neighbours are counted within 1.32 times the cation's usual distance to its three nearest anions, and their means are over the cations. The mean bond length averages each kind of bond's median. The formation energy is from the elements' crystals and molecules, whose runs had their own cutoff and k-meshes, with no correction. The electrons' responses are plain r²SCAN's. The spectrum is of independent electrons on a finer mesh, with the empty bands raised by HSE06's shift. Tauc's line is fitted where α is 30,000 to 200,000 per cm, and no gap is given where it ends well below the cells' lowest transitions. The index is at 633 nm, from ε∞ in a finite field, with that spectrum's dispersion.", "check_against_measurements": {"summary": "Against measurements on dense films and bulk glasses of oxides and oxynitrides, this method's mean error, and its root-mean-square error in a change, were: density 1% low and 5% (45 cases); Young's modulus 18% low and 21% (29 cases); index 1% high and 3% (34 cases); dielectric constant κ 3% low and 37% (76 cases); Tauc gap 13% low and 23% (31 cases, and 1 with no value). Over amorphous materials of all sorts, they were 1% high and 2% for 50 bond lengths, and 1% high and 13% for 53 coordination numbers. No formation energy or thermal conductivity was compared.", "properties": {"density": {"bar": "met", "least_change_taken_as_resolved": "12%"}, "Young's modulus": {"bar": "missed, with an error in a change of 21% (23% among films), against a bar of 11% and 64% for predicting no change", "least_change_taken_as_resolved": "26%"}, "refractive index": {"bar": "missed, with an error in a change of 4.1% among films, against a bar of 3.5% and 19% for predicting no change", "least_change_taken_as_resolved": "7%"}, "dielectric constant κ": {"bar": "missed, with an error in a change of 37% (45% among films), against a bar of 15% and 90% for predicting no change", "least_change_taken_as_resolved": "57%"}, "Tauc gap": {"bar": "missed, with an error in a change of 23%, against a bar of 9% and 39% for predicting no change", "least_change_taken_as_resolved": "26%"}, "mean bond length": {"bar": "missed, with an error in a change of 2.7% among films, against a bar of 2% and 22% for predicting no change", "least_change_taken_as_resolved": "4%"}, "mean coordination number": {"bar": "missed, with an error in a change of 13% (15% among films), against a bar of 10% and 69% for predicting no change", "least_change_taken_as_resolved": "17%"}}}, "atoms_in_the_cell": {"Al": 9, "Hf": 10, "O": 65, "Si": 7, "Ta": 7}, "density_g_per_cm3": 6.219, "youngs_modulus_gpa": 129.79, "mean_coordination": 5.333, "mean_bond_length_angstrom": 1.936, "formation_energy_ev_per_atom": -3.255, "bulk_modulus_gpa": 99.525, "shear_modulus_gpa": 50.595, "failures": [], "structure_from_the_learned_potential": {"cubic_cell_side_angstrom": 10.68, "positions_angstrom": {"Al": [[5.271, 3.941, 6.132], [8.643, 4.176, 10.403], [6.762, 0.909, 4.217], [5.551, 6.175, 4.462], [2.297, 2.613, 6.393], [2.811, 5.414, 0.389], [5.793, 4.592, 10.099], [4.621, 7.277, 9.077], [2.898, 8.212, 4.134]], "Hf": [[3.61, 0.305, 8.443], [4.094, 9.023, 0.881], [6.963, 6.513, 7.228], [6.525, 9.457, 9.702], [0.222, 6.696, 4.723], [1.572, 7.692, 8.653], [1.516, 3.714, 3.394], [6.753, 1.456, 0.991], [10.4, 4.535, 7.311], [1.427, 9.949, 6.224]], "O": [[4.953, 0.975, 3.833], [10.146, 8.72, 1.648], [5.425, 4.387, 4.353], [0.074, 5.303, 3.142], [8.447, 2.632, 0.594], [8.113, 8.593, 6.497], [2.787, 0.945, 6.721], [7.1, 4.379, 6.662], [0.14, 8.552, 9.815], [5.584, 5.731, 8.803], [6.906, 7.042, 5.152], [4.268, 9.245, 9.488], [7.192, 8.272, 2.821], [5.404, 10.5, 0.677], [2.062, 4.318, 9.969], [3.879, 6.821, 4.553], [1.799, 7.793, 5.591], [7.855, 0.117, 10.548], [6.129, 9.82, 4.802], [7.712, 2.024, 7.735], [5.621, 2.924, 1.786], [7.277, 5.227, 0.199], [9.712, 5.774, 5.933], [10.08, 2.263, 3.17], [2.812, 1.734, 9.464], [9.472, 3.022, 6.08], [4.177, 9.064, 2.967], [1.189, 2.52, 5.037], [8.641, 9.473, 8.785], [0.005, 0.59, 6.601], [2.179, 9.57, 8.109], [6.107, 8.071, 8.244], [8.557, 0.04, 4.719], [10.276, 0.378, 0.852], [1.697, 5.258, 5.006], [6.19, 2.881, 9.74], [7.906, 8.287, 0.215], [1.281, 3.143, 7.771], [0.721, 10.52, 4.315], [7.035, 2.301, 5.203], [3.365, 9.683, 5.113], [0.774, 6.637, 0.963], [10.085, 4.424, 0.747], [1.505, 7.823, 3.128], [0.273, 2.342, 10.005], [1.386, 2.746, 1.661], [5.721, 0.49, 8.64], [5.747, 6.056, 2.612], [3.394, 3.124, 3.511], [8.716, 6.878, 8.19], [5.535, 7.686, 0.276], [3.035, 6.974, 10.143], [1.309, 5.945, 7.602], [4.49, 4.818, 0.523], [3.397, 4.026, 6.336], [2.114, 9.098, 0.979], [5.145, 2.578, 7.299], [8.833, 6.383, 1.894], [7.427, 0.865, 2.624], [0.022, 8.482, 7.199], [3.447, 7.262, 7.67], [9.202, 4.321, 8.775], [5.058, 5.777, 6.327], [2.756, 5.119, 2.164], [9.579, 8.117, 4.227]], "Si": [[4.632, 10.154, 4.181], [0.974, 8.172, 1.636], [10.273, 5.716, 1.659], [6.226, 2.031, 8.344], [7.889, 2.948, 6.391], [1.643, 2.896, 9.396], [9.165, 8.372, 7.714]], "Ta": [[3.037, 6.004, 6.239], [10.338, 2.201, 1.172], [7.086, 6.962, 1.471], [7.909, 8.777, 4.591], [10.23, 1.16, 4.831], [4.559, 4.203, 2.551], [9.453, 9.537, 0.03]]}}, "structure_relaxed_by_dft": {"cubic_cell_side_angstrom": 10.655, "positions_angstrom": {"Al": [[5.249, 3.98, 6.146], [8.594, 4.147, 10.379], [6.787, 0.88, 4.192], [5.52, 6.163, 4.438], [2.299, 2.615, 6.401], [2.774, 5.416, 0.427], [5.759, 4.553, 10.084], [4.641, 7.232, 9.063], [2.885, 8.2, 4.105]], "Hf": [[3.594, 0.305, 8.45], [4.072, 8.956, 0.849], [7.012, 6.504, 7.178], [6.518, 9.433, 9.65], [0.205, 6.689, 4.722], [1.576, 7.677, 8.678], [1.507, 3.698, 3.407], [6.716, 1.416, 1.011], [10.36, 4.561, 7.303], [1.432, 9.928, 6.227]], "O": [[4.984, 0.959, 3.749], [10.102, 8.712, 1.638], [5.389, 4.376, 4.359], [0.069, 5.3, 3.139], [8.416, 2.612, 0.609], [8.094, 8.481, 6.492], [2.802, 0.946, 6.726], [7.085, 4.375, 6.625], [0.133, 8.55, 9.783], [5.571, 5.677, 8.775], [6.894, 7.011, 5.099], [4.281, 9.209, 9.45], [7.154, 8.261, 2.808], [5.393, 10.45, 0.66], [2.017, 4.358, 9.947], [3.842, 6.789, 4.526], [1.812, 7.769, 5.581], [7.834, 0.144, 10.489], [6.109, 9.8, 4.82], [7.702, 2.002, 7.676], [5.661, 2.931, 1.797], [7.232, 5.203, 0.217], [9.626, 5.802, 5.934], [10.098, 2.28, 3.181], [2.82, 1.772, 9.455], [9.478, 3.05, 6.065], [4.175, 9.019, 2.942], [1.21, 2.488, 5.039], [8.619, 9.467, 8.75], [0.02, 0.608, 6.61], [2.184, 9.543, 8.109], [6.111, 8.02, 8.219], [8.544, 0.013, 4.747], [10.292, 0.383, 0.848], [1.63, 5.212, 5.061], [6.19, 2.855, 9.709], [7.874, 8.289, 0.22], [1.276, 3.161, 7.756], [0.721, 10.479, 4.322], [7.087, 2.295, 5.13], [3.352, 9.674, 5.082], [0.775, 6.626, 0.952], [10.032, 4.419, 0.742], [1.486, 7.811, 3.119], [0.258, 2.337, 9.975], [1.382, 2.813, 1.63], [5.702, 0.479, 8.584], [5.724, 6.035, 2.601], [3.383, 3.08, 3.496], [8.739, 6.854, 8.234], [5.524, 7.623, 0.247], [3.056, 6.985, 10.18], [1.282, 5.962, 7.598], [4.437, 4.758, 0.52], [3.388, 4.045, 6.344], [2.099, 9.101, 0.966], [5.149, 2.588, 7.259], [8.814, 6.392, 1.888], [7.469, 0.784, 2.603], [0.038, 8.474, 7.167], [3.433, 7.227, 7.693], [9.14, 4.284, 8.747], [5.056, 5.812, 6.312], [2.752, 5.145, 2.21], [9.559, 8.106, 4.2]], "Si": [[4.625, 10.129, 4.144], [0.957, 8.175, 1.625], [10.244, 5.708, 1.653], [6.223, 2.016, 8.302], [7.887, 2.949, 6.347], [1.628, 2.917, 9.382], [9.167, 8.342, 7.712]], "Ta": [[3.021, 6.014, 6.238], [10.306, 2.213, 1.171], [7.064, 6.942, 1.441], [7.875, 8.736, 4.567], [10.21, 1.155, 4.84], [4.548, 4.189, 2.548], [9.42, 9.548, 0.023]]}}, "run_times": ["melt and quench on the learned potential PET-MAD-S 1.6 (with VASP's single points, to correct its pressure), 6 runs (98 to 103 atoms): 5,351 to 8,874 s each on 4 vCPUs (AMD EPYC).", "r²SCAN+rVV10 relaxation in VASP, 6 runs (98 to 103 atoms): 341 to 1,074 s each on 16 vCPUs (AMD EPYC, Intel Xeon).", "r²SCAN response to a field in VASP, 4 runs (98 atoms): 947 to 2,157 s each on 16 vCPUs (AMD EPYC, Intel Xeon).", "r²SCAN+rVV10 force constants in VASP, 4 runs (98 atoms): 377 to 840 s each on 16 vCPUs (AMD EPYC, Intel Xeon).", "r²SCAN+rVV10 elastic constants in VASP, 6 runs (98 to 103 atoms): 811 to 1,548 s each on 16 vCPUs (AMD EPYC, Intel Xeon).", "HSE06 levels in VASP, 4 runs (98 atoms): 159 to 214 s each on 16 vCPUs (AMD EPYC, Intel Xeon).", "r²SCAN optical spectrum in VASP, 4 runs (98 atoms): 332 to 738 s each on 16 vCPUs (AMD EPYC, Intel Xeon).", "r²SCAN response to a field in VASP (again, by damped steps, as the Born charges had missed their sum rule) (98 atoms): 1,974 s on 16 vCPUs (AMD EPYC)."]}